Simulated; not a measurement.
{"property": "XPS core-level shifts at a defect", "host": "crystalline InGaZnO₄, with Ga and Zn ordered in rows", "formula": "InGaZnO4", "space_group": "P2/m", "defect": "N on a site of O next to Sn on a site of In", "symbol": "N_O–Sn_In(0)", "charge": 0, "series": ["Core-level shifts of N in crystalline InGaZnO₄, with Ga and Zn ordered in rows", "Core-level shifts of Sn in crystalline InGaZnO₄, with Ga and Zn ordered in rows", "Core-level shifts of the host's atoms around a guest on a site of O next to Sn on a site of In in crystalline InGaZnO₄, with Ga and Zn ordered in rows"], "method": "Every value is calculated by DFT, and not measured, in the plane-wave PAW program VASP 6.6.1. The cell has 168 sites, on a lattice from r²SCAN in our DFT code, with one mean-value k-point, a cutoff of 410 eV, a finer grid for the density than usual and the PAW files Ga_d_GW, In_d, N, O, Sn_d and Zn. The start is the lowest state of this charge in an earlier search of many sites, shapes and spins, in r²SCAN and HSE06. Its relaxation is in the meta-GGA r²SCAN, as a closed shell. That state's bonds, charges and core levels are used to choose at most three atoms, within 5.5 Å of the defect. On that structure, r²SCAN, the screened hybrid HSE06 and the GGA PBEsol give each one's binding energy as the difference of two total energies (ΔSCF), without and with a whole core hole. Its electron leaves the cell, the valence electrons relax, and the atoms and the other core electrons are held. The hole has no spin, and there is no spin–orbit coupling. Such an energy holds a constant of the PAW file, so only its shift is given, from a reference in the same supercell. Our own code aligns each cell with the perfect one by its far atoms' core levels, and takes out the potential of a charged defect's images, as Kumagai and Oba's point charges (Phys. Rev. B 89, 195205) in the crystal's calculated static permittivity. Bader charges are from critic2, with the smooth valence density summed in the whole density's basins, so they can differ from all-electron ones. The warm-ups start from neutral atoms' density, which in a charged cell draws a harmless warning from VASP's mixer (BRMIX).", "definitions": "A positive shift is to a higher binding energy. It's that between two peaks of one sample, with one Fermi level, in the limit of few defects. A defect that moves the Fermi level also moves all the peaks together, which isn't counted. A charged defect's own potential is counted, with no screening by free carriers or by a nearby defect of the other sign. The initial-state part is from the Kohn–Sham core level in the ground state, and the screening part is the rest, which is negative where the electrons screen the hole better than at the reference. The final state is the one that an SCF with a closed shell reached, and there are no satellites, widths or intensities. Few atoms lie beside a dilute defect, so a shift doesn't show that its peak could be seen. A small v is a vacancy.", "lab_check": "This method missed its lab check, whose mark was a mean miss of 25%. On 36 shifts of a host's atom with one or two known bonds changed, r²SCAN's mean miss was 0.63 eV, or 56% of the measured shifts' mean size (59% in HSE06 and 52% in PBEsol). Of the 34 that were measured at 0.3 eV or more, it gave 33 the right sign and 1 almost no shift, but it gave the smaller shift of Si–H in silicon the wrong sign. All are lines of O, C, Si, Ge or As, so no metal's line was checked, and none was measured at a lone defect in a bulk crystal. They are of the same bond at a surface, at an interface or in a film, where its strain, screening and charge differ. Our shift was too large in 13 of the 14 where our defect was charged (mostly O–H), and too small in 15 of the 22 where it was neutral. On 6 shifts between two forms of a guest, mostly in heavily doped or implanted samples, r²SCAN's mean miss was 2.55 eV (89%), with every sign right. Most of that miss is from two shifts in SiO₂ between forms of opposite charge, which it made about 2.5 times too large.", "known_error": "In our tests in r²SCAN, a cell about twice as large moved 35 shifts at 16 charged defects by a mean 0.02 eV (1.5% of their mean size) and at most 0.08, and 12 shifts at 6 neutral ones by a mean 0.04 eV (6%) and at most 0.15, at a deep defect in silicon. A cutoff of 600 eV with harder PAW files for the light elements moved 20 shifts by a mean 0.01 eV (0.7%). Like atoms' core levels in the perfect cells differ by up to 0.04 eV, and mostly by under 0.01, so a shift of under 0.1 eV means little. Searching 61 defects again, with three times the random moves, found a lower state at 7 of their 183 stable charges (4%).", "lines": [{"line": "N 1s", "atom": "N1", "which": "the defect's own N", "neighbours_in_r²SCAN": "1 Ga at 1.92 Å, 1 Sn at 2.09 Å and 2 In at 2.17 to 2.18 Å", "Bader_charge_in_r²SCAN_e": -1.56, "against": "the line of N_O(-1) in the same crystal", "shift_eV": {"r²SCAN": 0.5, "HSE06": 0.59, "PBEsol": 0.45}, "agreement_between_methods": "The three methods agree on the sign. They span 0.14 eV, or 27% of their mean size.", "parts_in_r²SCAN_eV": {"initial_state": 0.69, "screening": -0.19}, "alignment_and_images_included_in_r²SCAN_eV": 0.3, "reference_sites_in_r²SCAN": [{"neighbours": "2 Ga at 1.87 Å and 2 Zn at 1.93 to 2.07 Å", "Bader_charge_e": -1.57}]}, {"line": "Sn 3d", "atom": "Sn2", "which": "the defect's own Sn", "neighbours_in_r²SCAN": "1 N at 2.09 Å and 5 O at 2.11 to 2.17 Å", "Bader_charge_in_r²SCAN_e": 2.41, "against": "the line of Sn_Ga(+1) in the same crystal", "shift_eV": {"r²SCAN": -0.98, "HSE06": -1.04, "PBEsol": -0.94}, "agreement_between_methods": "The three methods agree on the sign. They span 0.10 eV, or 10% of their mean size.", "parts_in_r²SCAN_eV": {"initial_state": -0.86, "screening": -0.12}, "alignment_and_images_included_in_r²SCAN_eV": -0.35, "reference_sites_in_r²SCAN": [{"neighbours": "5 O at 1.97 to 2.12 Å", "Bader_charge_e": 2.44}]}, {"line": "Ga 2p", "atom": "Ga3", "which": "the Ga whose bonds the defect changes most, or one of several such, which is on or near a site of its own, 1.9 Å from the nearest part of the defect", "neighbours_in_r²SCAN": "4 O at 1.90 to 2.25 Å and 1 N at 1.92 Å", "Bader_charge_in_r²SCAN_e": 1.86, "against": "the line of Ga in the perfect crystal", "shift_eV": {"r²SCAN": -0.31, "HSE06": -0.32, "PBEsol": -0.28}, "agreement_between_methods": "The three methods agree on the sign. They span 0.04 eV, or 13% of their mean size.", "parts_in_r²SCAN_eV": {"initial_state": -0.18, "screening": -0.13}, "alignment_and_images_included_in_r²SCAN_eV": 0.02, "reference_sites_in_r²SCAN": [{"neighbours": "5 O at 1.88 to 2.15 Å", "Bader_charge_e": 1.93}]}], "structure_in_r²SCAN": {"shape": "One N lies on a 4-fold site of O, with 1 Ga at 1.92 Å, 1 Sn at 2.09 Å and 2 In at 2.17 to 2.18 Å. One Sn lies on a 6-fold site of In, with 1 N at 2.09 Å and 5 O at 2.11 to 2.17 Å. Those two atoms are 2.09 Å apart. The site of O that holds N is of kind 4 of 4, which has 1 Ga at 1.94 Å and 3 In at 2.21 to 2.23 Å in the perfect crystal. The site of In that holds Sn is of kind 1 of 2, which has 6 O at 2.17 to 2.23 Å in the perfect crystal.", "largest_force_eV_per_Å": 0.03, "nearest_and_most_shifted_atoms": {"columns": "atom, x, y and z (Å from the defect's middle), Bader charge (e), and initial-state shift (eV; Ga 2p, In 3d, N 1s, O 1s and Sn 3d) from its own site in the perfect crystal, or for one of the defect's own atoms from its reference", "rows": ["N1 0.780 0.450 0.530 -1.56 +0.69", "Sn2 -0.779 -0.450 -0.530 +2.41 -0.86", "Ga3 0.826 0.477 2.451 +1.86 -0.18", "O4 -0.857 -2.322 0.440 -1.29 +0.28", "O5 -2.440 0.418 0.442 -1.29 +0.29", "O6 0.760 -1.417 -1.603 -1.29 +0.11", "O7 -0.848 1.370 -1.601 -1.29 +0.12", "O8 -2.377 -1.370 -1.667 -1.30 +0.31", "In9 0.854 2.356 -0.512 +1.88 -0.13", "In10 2.468 -0.439 -0.515 +1.88 -0.12", "O11 2.459 -0.492 2.753 -1.30 -0.08", "O12 0.803 2.376 2.756 -1.30 -0.08", "O13 -0.778 -0.452 2.878 -1.30 -0.06", "O14 2.535 1.465 -1.698 -1.31 -0.18", "In15 -2.469 2.383 -0.561 +1.94 +0.11", "In16 0.829 -3.331 -0.567 +1.94 +0.10", "In17 -2.485 -3.338 -0.572 +1.94 +0.15", "In18 -4.136 -0.483 -0.577 +1.94 +0.15", "O19 0.823 0.475 4.699 -1.30 -0.23"]}, "references": {"N_O(-1)": "One N lies on a 4-fold site of O, with 2 Ga at 1.87 Å and 2 Zn at 1.93 to 2.07 Å. The site of O that holds N is of kind 2 of 4, which has 2 Ga at 1.90 Å and 2 Zn at 1.99 to 2.34 Å in the perfect crystal.", "Sn_Ga(+1)": "One Sn lies on a 5-fold site of Ga, with 5 O at 1.97 to 2.12 Å."}, "primitive_cell_Å": ["6.6346 0.0248 0.0275", "-1.6479 2.8543 0.0000", "1.6985 0.9806 8.6074"], "supercell_matrix": [[-2, -3, 1], [0, 3, -1], [-1, -3, -1]], "nearest_image_Å": 13.2}, "run_times": ["r²SCAN relaxation in VASP, with core levels and a triplet's single point, 3 runs (168 atoms): 2,800 to 3,899 s each on 16 vCPUs (AMD EPYC).", "r²SCAN relaxation of the perfect cell in VASP, with core levels (168 atoms): 1,183 s on 16 vCPUs (AMD EPYC).", "r²SCAN single point in VASP, and its Bader charges in critic2, 4 runs (168 atoms): 760 to 1,367 s each on 16 vCPUs (AMD EPYC).", "r²SCAN single points without a core hole and with each, in VASP, from a semilocal warm-up, 5 runs (168 atoms): 829 to 2,573 s each on 16 vCPUs (AMD EPYC, Intel Xeon).", "HSE06 single point without a core hole, in VASP, from a semilocal warm-up, 4 runs (168 atoms): 2,800 to 4,164 s each on 16 vCPUs (AMD EPYC, Intel Xeon).", "HSE06 single point with a core hole, in VASP, from a semilocal warm-up, 10 runs (168 atoms): 2,747 to 4,472 s each on 16 vCPUs (AMD EPYC, Intel Xeon).", "PBEsol single points without a core hole and with each, in VASP, from a semilocal warm-up, 5 runs (168 atoms): 487 to 3,202 s each on 16 vCPUs (AMD EPYC).", "PBEsol single point without a core hole, in VASP, from a semilocal warm-up (168 atoms): 293 s on 16 vCPUs (AMD EPYC)."]}